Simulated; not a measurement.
{"formula": "Rb5NaAs2", "space_group": "P6_3/mmc", "property": "relaxed structure and formation energy", "method": {"name": "r²SCAN+rVV10", "program": "dft"}, "notes": ["A learned potential took the relaxation's first steps, and DFT finished it. No distortion of lower symmetry was looked for, except any that an order of spins or orbitals brings, so the crystal may be unstable against one.", "The hull is built from a list of measured and predicted phases of these elements, in the same method. Most of those were relaxed by a learned potential and then loosely by DFT, which in a few left the potential's cell as it was.", "A label such as Rb1 counts that element's sites, in the structure's order.", "The formation energy is relative to bcc Rb, bcc Na and grey As.", "Our list of phases has no other structure of this formula, so none was compared."], "caution": "Some of these results are doubtful; see the notes after them.", "structure": {"cell": {"a": 6.074, "c": 20.673}, "sites": [["Rb", "2c", "1/3", "2/3", 0.25], ["Rb", "4e", 0, 0, 0.1237], ["Rb", "4f", "1/3", "2/3", 0.0519], ["Na", "2d", "1/3", "2/3", 0.75], ["As", "4f", "1/3", "2/3", 0.6177]], "relaxed_in": "r²SCAN+rVV10", "before_relaxation": {"source": "a calculated one from the Alexandria database", "space_group": "P6_3/mmc", "cell": {"a": 6.19, "c": 21.167}, "sites": [["Rb", "2c", "1/3", "2/3", 0.25], ["Rb", "4e", 0, 0, 0.128], ["Rb", "4f", "1/3", "2/3", 0.05], ["Na", "2d", "1/3", "2/3", 0.75], ["As", "4f", "1/3", "2/3", 0.6181]]}}, "values": {"formation_energy_eV_per_atom": -0.41, "energy_above_hull_meV_per_atom": 39, "cohesive_energy_eV_per_atom": 1.84, "band_gap_eV": 0.19, "gap_is_direct": false, "least_direct_gap_eV": 0.37, "density_g_per_cm3": 3.02, "volume_Å3_per_atom": 41.29, "magnetic_order": "none", "dimensions_of_bonding": 3, "is_polar": false, "nearest_neighbours_Å": {"Na–As": 2.74, "Rb–As": 3.51, "Rb–Na": 3.51}, "neighbours": {"Rb1": "3 Na at 3.51 Å and 8 Rb (2 at 4.10 and 6 at 4.37 Å)", "Rb2": "3 As at 3.51 Å, 6 Rb (3 at 3.81 and 3 at 4.37 Å) and 3 Na at 4.37 Å", "Rb3": "4 As (1 at 3.51 and 3 at 3.76 Å) and 7 Rb (3 at 3.81, 1 at 4.10 and 3 at 4.11 Å) [RbAs₄ tetrahedron]", "Na": "2 As at 2.74 Å (180° apart) and 3 Rb at 3.51 Å", "As": "1 Na at 2.74 Å and 7 Rb (4 at 3.51 and 3 at 3.76 Å)"}, "lowest_mixture_of_other_formulas": [{"formula": "Rb2NaAs", "space_group": "P6_3/mmc", "share_of_atoms": 0.5, "formation_energy_eV_per_atom": -0.477, "structure_is_by_analogy": true}, {"formula": "Rb3As", "space_group": "P6_3cm", "share_of_atoms": 0.5, "formation_energy_eV_per_atom": -0.42, "structure_is_by_analogy": true}], "energy_above_that_mixture_meV_per_atom": 39}, "notes_on_the_results": {"notes": ["With a gap as narrow as this crystal's, r²SCAN+rVV10 can put the wrong valley lowest, as it does in Ge.", "The relaxed crystal is itself among the listed phases, one from Alexandria.", "No moments survive from a start with parallel spins.", "The band gap is indirect, from M to Γ. The least direct gap lies at Γ.", "In r²SCAN+rVV10, a gap as narrow as this crystal's is often half the real one, or less."], "on_the_method": {"known_error": "On compounds with a large volume per atom in our tests, it missed measured formation enthalpies by 0.06 eV per atom and volumes by 1.7% on average. Its competing phases and elements may have used any of our builds. Put on one zero, their energies agreed within 0.13 meV per atom in nine of ten, but about one magnetic run in fifty ended in another state."}}, "run_times": {"relaxation_and_ground_state": ["The learned potential PET-MAD, first guess at the structure, which DFT may not use (16 atoms): 9 s on 4 vCPUs (Intel Xeon).", "r²SCAN+rVV10 single point, 3 runs (16 atoms, 32 k-points): from 15 s (light settings) to 31 s (spin-polarised) on 4 vCPUs (Intel Xeon), summing to 65 s.", "r²SCAN+rVV10 relaxation, 2 runs (16 atoms): 6 s (72 k-points, 2 steps) and 20 s (50 k-points, 6 steps) on 16 vCPUs.", "r²SCAN+rVV10 single point with band energies, 3 runs (16 atoms, 50 k-points): from 6 s (bands at 10 k-points) to 17 s (bands at 18 k-points) on 16 vCPUs, summing to 31 s.", "Together these used 20 vCPU-minutes."]}}